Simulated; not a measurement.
{"fragment": "O", "formula": "O", "covered_by": "O*, 6 in the cell, or 5.5 a nm²", "face": "Ir(211)", "about": "Part of a network of reactions for the thermal atomic layer deposition of Ir on itself. The slab was cut from the crystal at rev-vdW-DF2's lattice (a = 3.859 Å), and is 8.5 Å thick, with its lowest 50% of atoms held. It has (111) terraces three atoms wide, between (100) steps. In rev-vdW-DF2's tests of this slab with Cl, CO and an adatom, a finer k-mesh than the energies' moved an energy of adsorption by up to 0.008 eV (0.4%), a wider cell (where the site was the same) by 0.009 eV (0.5%), and more held layers by 0.02 eV (1.2%), where the percentages are of those energies' mean size.", "method": "Plane-wave PAW DFT in our DFT code. rev-vdW-DF2 made the structures and vibrations, from starts that learned potentials proposed, and r²SCAN+rVV10, optB88-vdW and RPBE are single points on those structures. optB88-vdW is close kin to rev-vdW-DF2, so their agreement shows little. RPBE has no dispersion, so it binds large fragments too weakly, to the slab and to each other. A star marks what is adsorbed. Energies are electronic, with no zero-point energy unless they say so. PET-MAD ran with D3 dispersion. The slab is Ir72, with its lowest 36 atoms held, in a cell of 1.09 nm² by 22.5 Å, with a dipole correction. Its k-mesh is 2×2 shifted for structures and 3×3 shifted for energies, which are extrapolated from a Gaussian smearing of 0.2 eV. Each energy had a search for lower electronic states. rev-vdW-DF2's also tested for a magnet, and the other methods have spin only where it found one. In a bond or a structure the slab's atoms are marked (s) and the layer's (l), and z is from the slab's highest atom under the layer alone. Atoms count as bonded within 1.22 times the sum of their covalent radii plus 0.1 Å, and hollows of different stacking aren't told apart. Wavenumbers are with the slab held still, so by the reduced mass the stretch of a bond to one of its atoms is too low, by up to about half where that atom is much the lighter. The layer is held still too, so the stretch of a heavy atom's bond to one of its light atoms can be several times too low. The layer's copies are spectators, and whatever the equation names is added to them. Every structure has that same count, which stay whole on the slab but are arranged anew, and its energy is taken against the layer alone, as its own search arranged it, which needn't be the lowest way. What is added can squeeze the spectators into the rest of a small cell, which can cost more than on a wide face at this coverage. Only a metal atom that is added, bare or in a complex, may bond to spectators, and not if one of its ligands is their like. Any other bond to one counts as another species, and so as another step. Whether such a layer would form, or last at a process's temperature, isn't tested here.", "the_layer_alone_in_rev-vdW-DF2": {"copies_by_their_bonds": {"O to 2 Ir": 4, "O to 3 Ir": 2}}, "known_errors": ["Against 9 binding energies of H, O and small molecules on Ru, Rh and Ir, derived from measurements, the mean absolute error was 0.33 eV (29% of the mean size) in rev-vdW-DF2, 0.49 (43%) in r²SCAN+rVV10, 0.33 (29%) in optB88-vdW and 0.29 (25%) in RPBE. In rev-vdW-DF2, all of them were too strong. RPBE's error is mostly that of NH₃ and two alkanes, which it binds too weakly or not at all. In rev-vdW-DF2, 7 differences between them of over 0.2 eV (0.61 on average) were 25% off, and 100% had the right sign. So rev-vdW-DF2 missed our pass mark (0.2 eV and 25%, with differences under 50% off and 85% right in sign). Trends between faces are barely tested. No measured case had a halogen, a precursor or a large ligand, or was on Mo or a compound.", "That check is of clean faces. Among spectators only two values were checked, water's binding among O on Ru and CO's barrier to burning among O on Rh (with 0.44 of a layer, against the measured 0.5), and the mean absolute error was 0.18 eV (20% of the mean size) in rev-vdW-DF2, 0.33 (37%) in r²SCAN+rVV10, 0.18 (21%) in optB88-vdW and 0.27 (30%) in RPBE. These are too few for a pass.", "A lower arrangement may exist. A fragment that is no step's reactant has seldom had such a start.", "Of 161 random states and tops on covered faces, a search twice as long from another seed found one lower by over 0.1 eV for 29 (18%), by 1.12 eV at most, and only a higher one for 25. It found one for 1 of the 2 that had none.", "In 14 random cases with no spin in the narrower cells, VASP's r²SCAN+rVV10 gave the saddles' heights over their two ends within 0.008 eV of this program's on average (1.0% of their mean size), and 0.04 eV at worst."], "search": "The learned potential PET-MAD relaxed 68 starts, and then 32 changes to the lowest. Some were set aside, as it bonded to a spectator (8 starts). Another learned potential relaxed the lowest again. DFT relaxed 5 of the proposed structures.", "reaction": "H2O(g) → O* + H2(g)", "its_energy_eV": {"covered": {"rev-vdW-DF2": 0.93, "r²SCAN+rVV10": 1.01, "optB88-vdW": 0.9, "RPBE": 1.07, "range": "0.17 eV, 17% of their mean size (0.11 eV without RPBE)", "signs": "agree"}, "clean": {"rev-vdW-DF2": -0.2, "r²SCAN+rVV10": -0.23, "optB88-vdW": -0.26, "RPBE": 0.08}}, "rise_from_the_clean_face_eV": {"rev-vdW-DF2": 1.13, "r²SCAN+rVV10": 1.24, "optB88-vdW": 1.15, "RPBE": 1.0, "range": "0.24 eV, 21% of their mean size (0.11 eV without RPBE)", "signs": "agree"}, "in_rev-vdW-DF2": {"bonded": "O to 2 Ir", "bonded_on_the_clean_face": "O to 2 Ir", "bonds_to_the_slab_Å": {"O1–Ir(s)": [1.93, 1.94]}, "bader_charge_e": -0.68, "work_function_eV": {"the_layer_alone": 6.39, "with_it": 6.76}, "wavenumbers_cm-1": "140 470 600", "to_the_nearest_spectators_Å": ["O1–O(l) 2.72", "O1–O(l) 2.74", "O1–O(l) 4.00"], "structure_Å": "O1 0.00 0.00 1.34; Ir(s) -1.22 0.61 -0.01; Ir(s) 0.93 -1.03 -0.01; O(l) -2.11 1.72 1.30; O(l) 2.12 -1.73 1.35; O(l) -1.21 -3.64 0.23"}, "run_times": ["a search for a fragment's layers with the learned potential PET-MAD (94 atoms): 4,144 s on 16 vCPUs (AMD EPYC).", "anneals by molecular dynamics, and relaxations with a learned potential, and not DFT (78 atoms): 86 s on one shared H100.", "relaxations with a learned potential, and not DFT, 2 runs (78 to 79 atoms): 1 s each on one shared H100.", "rev-vdW-DF2 relaxation of a slab in our DFT code, 10 runs (78 to 79 atoms): 64 to 213 s each on 16 vCPUs (AMD EPYC, Intel Xeon).", "rev-vdW-DF2 single point on a slab in our DFT code, with a search for lower electronic states, 4 runs (78 to 79 atoms): 50 to 429 s each on 16 vCPUs (AMD EPYC, Intel Xeon).", "a search for a fragment's poses with the learned potential PET-MAD (73 atoms): 37 s on 16 vCPUs (AMD EPYC).", "a search for a fragment's poses among spectators with the learned potential PET-MAD (79 atoms): 162 s on 16 vCPUs (Intel Xeon).", "r²SCAN+rVV10 single point on a slab in our DFT code, with a search for lower electronic states, 2 runs (78 to 79 atoms): 160 to 582 s each on 16 vCPUs (AMD EPYC, Intel Xeon).", "optB88-vdW single point on a slab in our DFT code, with a search for lower electronic states, 2 runs (78 to 79 atoms): 50 to 55 s each on 16 vCPUs (AMD EPYC, Intel Xeon).", "RPBE single point on a slab in our DFT code, with a search for lower electronic states, 2 runs (78 to 79 atoms): 70 to 92 s each on 16 vCPUs (Intel Xeon).", "rev-vdW-DF2 force constants of an adsorbate by finite differences in our DFT code (79 atoms): 217 s on 16 vCPUs (Intel Xeon)."]}